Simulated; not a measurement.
{"formula": "VO(HPO4)·2H2O", "space_group": "P2_1/c", "property": "orbital make-up of the electronic states", "method": {"name": "r²SCAN+U+rVV10 (U = 1 eV on V), with Löwdin's projections of the states", "program": "our DFT code", "known_error": "In our tests on eleven compounds of Cr to Ni, VASP's U, which acts on other orbitals than our DFT code's, gave the d states 1 to 9 points more of the valence edge, in one made the lowest empty state another band's, and moved the d states' centre up by up to 0.4 eV and the anion's p down by up to 0.6 in the five where those were compared, while another choice of orbitals often changes a share by 10 to 60% of itself."}, "notes": ["Our DFT code projects the states on free atoms' orbitals, made orthogonal by Löwdin's method, and our own script averages over energy, so counts and shares are approximate.", "A shell's centre is the mean energy of the middle 80% of its filled states, over all its element's atoms, and its marks are the means around their 10% and 90% points. Its count includes its share of the bonds, so a formally empty shell has one too.", "What a shell has below the lowest energy that is counted, as in the 2s bands of N, O and F, is left out, so its count can be short.", "Energies are from the valence-band top, and states are counted down to −12 eV. A shell may have gaps between its marks, so its centre is a mean and needn't be a level. Weight in a distant band can pull a mark far out, and the centre too.", "The U lowers the filled states of the shell that it acts on and raises the empty ones, so these figures depend on its size.", "The shares of the highest filled and the lowest empty state are means over any states that are degenerate with them. Those within 0.3 eV can differ, since a flatter band nearby can outweigh that state.", "The rest of the states lies in shells that aren't named, such as most elements' outer s, or in no orbital, as between the atoms. Most metals' empty p shells aren't projected on, so their neighbours' counts and shares take in part of that weight.", "The remaining notes are on the crystal's structure and ground state.", "r²SCAN+U+rVV10 can choose the wrong magnetic order, or give one to a crystal that really has none.", "A U can give moments to a compound with one d electron that really has none, as it does the metal SrVO₃, and VO₂, whose ions really pair."], "caution": "The crystal's structure or ground state is in some doubt; see the notes after the results.", "values": {"filled_shells": {"V 3d": {"electrons_per_atom": 3.0, "centre_eV": -3.25, "lower_mark_eV": -6.5, "upper_mark_eV": 0.0}, "H 1s": {"electrons_per_atom": 0.4, "centre_eV": -8.29, "lower_mark_eV": -9.6, "upper_mark_eV": -5.4}, "P 3p": {"electrons_per_atom": 1.1, "centre_eV": -6.45, "lower_mark_eV": -8.5, "upper_mark_eV": -3.7}, "O 2p": {"electrons_per_atom": 5.0, "centre_eV": -4.39, "lower_mark_eV": -8.3, "upper_mark_eV": -2.1}}, "shares_within_0.3_eV_of_the_valence_band_top_percent": {"V 3d": 72, "O 2p": 25, "P 3p": 1, "the rest": 2}, "shares_within_0.3_eV_of_the_conduction_band_bottom_percent": {"V 3d": 74, "O 2p": 23, "the rest": 2}, "shares_of_the_highest_filled_state_percent": {"V 3d": 70, "O 2p": 28, "the rest": 2}, "shares_of_the_lowest_empty_state_percent": {"V 3d": 75, "O 2p": 22, "the rest": 2}}, "structure": {"cell": {"a": 7.401, "b": 7.201, "c": 9.448, "beta": 94.39}, "sites": [["V", "4e", 0.024, 0.1405, 0.2539], ["H", "4e", 0.1833, 0.0146, 0.0413], ["H", "4e", 0.337, 0.0232, 0.1685], ["H", "4e", 0.3596, 0.0182, 0.7463], ["H", "4e", 0.4807, 0.6697, 0.8882], ["H", "4e", 0.447, 0.1744, 0.8481], ["P", "4e", 0.2264, 0.6516, 0.988], ["O", "4e", 0.0636, 0.1407, 0.7879], ["O", "4e", 0.1217, 0.6785, 0.428], ["O", "4e", 0.1781, 0.475, 0.9067], ["O", "4e", 0.2049, 0.6338, 0.1471], ["O", "4e", 0.226, 0.0853, 0.1265], ["O", "4e", 0.4353, 0.6939, 0.983], ["O", "4e", 0.4703, 0.0902, 0.7712]], "relaxed_in": "r²SCAN+U+rVV10 (U = 1 eV on V)", "starting_structure": "a measured one from the Crystallography Open Database"}, "ground_state": {"method": "r²SCAN+U+rVV10", "program": "our DFT code", "energy_above_hull_meV_per_atom": 0, "magnetic_order": "antiferromagnetic"}, "notes_on_the_results": {"notes": ["The remaining notes are on the crystal's structure and ground state.", "Its volume ends 6% smaller than in the measured structure from which it began. The calculation leaves out thermal and zero-point expansion.", "The electrons with a U may settle in several states, and this is the lowest that a search found in this cell."]}, "run_times": {"this_property": ["Our DFT code, r²SCAN+U+rVV10 single point with density of states (56 atoms, 48 k-points, 384-point k-mesh for the density of states, spin-polarised): 12 min on 16 vCPUs (AMD EPYC)."]}}